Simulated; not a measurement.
{"formula": "KLiNpSe3", "space_group": "P2_1/m", "property": "relaxed structure and formation energy", "method": {"name": "r²SCAN+rVV10", "program": "dft", "known_error": "On compounds of Pa to Cm in our tests, with or without rVV10, it missed over 50 measured formation enthalpies by 0.07 to 0.08 eV per atom and 147 volumes by 2.2% on average."}, "notes": ["A learned potential took the relaxation's first steps, and DFT finished it. No distortion of lower symmetry was looked for, except any that an order of spins or orbitals brings, so the crystal may be unstable against one.", "The values with spin–orbit coupling rest on a further run, with no atom moved and the spins started along c. All the others leave it out. With Pa to Cm we haven't tested the coupling's effect on the formation energy against measurement, and it can differ much between functionals and between programs.", "The hull is built from a list of measured and predicted phases of these elements, in the same method. Most of those were relaxed by a learned potential and then loosely by DFT, which in a few left the potential's cell as it was.", "In our tests the cohesive energies of Th to Cm missed by up to 1 eV per atom.", "A label such as Se1 counts that element's sites, in the structure's order.", "The formation energy is relative to bcc K, bcc Li, α-Np and trigonal Se.", "A partly filled 5f shell has several states in r²SCAN, and a calculation can end in one that is up to 0.1 eV per atom above the lowest, with another gap and another ranking of the magnetic orders.", "The moments on neptunium are the spins alone, without the orbital moment, which opposes the spin and is usually as large or larger. The real moments on neptunium, and their order, may be quite different, or they may vanish.", "Neptunium has no stable isotope, so this crystal is radioactive.", "With spin–orbit coupling a gap in r²SCAN+rVV10 is usually too narrow, so it needn't be nearer the real one than the gap without.", "r²SCAN+rVV10 can choose the wrong magnetic order, or give one to a crystal that really has none."], "values": {"formation_energy_eV_per_atom": -1.566, "energy_above_hull_meV_per_atom": 25, "cohesive_energy_eV_per_atom": 4.16, "band_gap_eV": 1.09, "gap_is_direct": false, "least_direct_gap_eV": 1.1, "density_g_per_cm3": 5.13, "volume_Å3_per_atom": 28.06, "magnetic_order": "antiferromagnetic", "kind_of_order_is_decided_in_this_method": true, "net_moment_μB_per_formula_unit": 0.0, "formation_energy_with_spin_orbit_eV_per_atom": -1.561, "band_gap_with_spin_orbit_eV": 0.89, "dimensions_of_bonding": 3, "is_polar": false, "nearest_neighbours_Å": {"Li–Se": 2.53, "Np–Se": 2.74, "K–Se": 3.38}, "neighbours": {"K": "7 Se at 3.38 to 3.49 Å", "Li": "4 Se (3 at 2.53 and 1 at 2.55 Å) [LiSe₄ tetrahedron, angles 105 to 114°]", "Np": "6 Se (1 at 2.74, 2 at 2.83 and 3 at 2.88 Å) [NpSe₆ octahedron, angles 84 to 97°]", "Se1": "1 Li at 2.53 Å, 2 Np at 2.83 Å and 3 K (1 at 3.43 and 2 at 3.49 Å)", "Se2": "3 Np at 2.88 Å and 2 K at 3.38 Å", "Se3": "3 Li (2 at 2.53 and 1 at 2.55 Å), 1 Np at 2.74 Å and 2 K at 3.39 Å"}, "shortest_distances_of_other_pairs_Å": {"Li–Li": 2.84, "Li–Np": 3.45, "K–Li": 3.6}, "lowest_mixture_of_other_formulas": [{"formula": "K2NpSe3", "space_group": "C2/m", "share_of_atoms": 0.5, "formation_energy_eV_per_atom": -1.635, "structure_is_from": "Alexandria"}, {"formula": "Li2Se", "space_group": "Fm-3m", "share_of_atoms": 0.25, "formation_energy_eV_per_atom": -1.42, "structure_is_from": "the Materials Project"}, {"formula": "NpSe2", "space_group": "Pbcm", "share_of_atoms": 0.25, "formation_energy_eV_per_atom": -1.643, "structure_is_by_analogy": true}], "energy_above_that_mixture_meV_per_atom": 17}, "structure": {"cell": {"a": 8.877, "b": 4.228, "c": 9.296, "beta": 105.19}, "sites": [["K", "2e", 0.2033, 0.25, 0.2518], ["Li", "2e", 0.0794, 0.25, 0.591], ["Np", "2e", 0.6797, 0.25, 0.157], ["Se", "2e", 0.1181, 0.25, 0.8703], ["Se", "2e", 0.5406, 0.25, 0.8406], ["Se", "2e", 0.7886, 0.25, 0.4617]], "relaxed_in": "r²SCAN+rVV10", "before_relaxation": {"source": "a calculated one from the Alexandria database", "space_group": "P2_1/m", "cell": {"a": 9.063, "b": 4.232, "c": 9.472, "beta": 106.71}, "sites": [["K", "2e", 0.2065, 0.25, 0.2529], ["Li", "2e", 0.0803, 0.25, 0.5946], ["Np", "2e", 0.6779, 0.25, 0.1543], ["Se", "2e", 0.1248, 0.25, 0.8718], ["Se", "2e", 0.535, 0.25, 0.8425], ["Se", "2e", 0.7895, 0.25, 0.4574]]}}, "notes_on_the_results": {"notes": ["Through its 4 Se, Li shares edges with 2 Li and 2 Np, and corners with 2 Li (Li–Se–Li 114°) and 1 Np. Through its 6 Se, Np shares edges with 2 Li and 4 Np, and a corner with 1 Li. That count leaves out K.", "The crystal lies 25 meV per atom above another structure of this formula, one from OQMD in space group Cmcm. That structure has a formation energy of −1.591 eV per atom and 26.7 Å³ per atom, and is listed with 12 atoms in its primitive cell. On its own mesh of k-points, that structure's gap is 1.0 eV in r²SCAN+rVV10 (a full calculation may find another magnetic order, and a gap that differs by about 1 eV).", "The band gap is indirect, from the zone-boundary point k = (0.5, 0.5, 0) to a point near k = (0.06, 0.37, −0.06). The least direct gap lies at the zone-boundary point k = (0.5, 0.5, 0). r²SCAN puts the filled 5f levels of neptunium too high and the empty ones too low, so the real gap may be much wider than r²SCAN's. Here k is in the reciprocal axes of the conventional cell."]}, "run_times": {"relaxation_and_ground_state": ["The learned potential PET-OMat, first guess at the structure, which DFT may not use (12 atoms): 16 s on 4 vCPUs (AMD EPYC).", "r²SCAN+rVV10 single point (12 atoms, 32 k-points, spin-polarised): 59 s on 4 vCPUs (AMD EPYC).", "r²SCAN+rVV10 single point, 13 runs (spin-polarised): from 20 s (12 atoms, 160 k-points, light settings) to 6.0 min (24 atoms, 72 k-points, light settings) on 16 vCPUs (AMD EPYC), summing to 23 min.", "r²SCAN+rVV10 relaxation, 3 runs (12 atoms, spin-polarised): from 2.5 min (120 k-points, 7 steps) to 3.4 min (294 k-points, 4 steps) on 16 vCPUs (AMD EPYC), summing to 8.5 min.", "r²SCAN+rVV10 single point with band energies, 3 runs (12 atoms, spin-polarised): from 95 s (24 k-points, bands at 12 k-points) to 4.0 min (120 k-points, bands at 47 k-points) on 16 vCPUs (AMD EPYC), summing to 9.4 min.", "r²SCAN+rVV10+SOC single point with band energies, 2 runs (12 atoms, 24 k-points): 5.1 min (bands at 12 k-points) and 17 min (with a search for the band edges over many further k-points) on 16 vCPUs (AMD EPYC).", "Together these used 17 vCPU-hours."]}}